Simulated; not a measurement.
{"formula": "BaCa2As2", "space_group": "P-3m1", "property": "spin–orbit splittings at the band edges", "method": {"name": "r²SCAN with spin–orbit coupling", "program": "dft", "known_error": "In our tests on 11 semiconductors with no atom heavier than tellurium, r²SCAN's split-off energies were typically 5% under the measured ones (in Carrier and Wei, arXiv:cond-mat/0403409), while its gaps are usually too narrow, and its spin splittings have had only one test against measurement (Sakano et al., arXiv:1205.3005)."}, "notes": ["The bands, and so the gap, were made self-consistent with spin–orbit coupling, with no atom moved.", "The crystal has an inversion, which with time reversal keeps every level twofold, so no band's spins are split.", "The remaining notes are on the crystal's structure and ground state.", "The gap in r²SCAN+rVV10 is typically 20 to 30% too narrow, by our tests."], "values": {"r²SCAN_gap_without_the_coupling_eV": 1.75, "r²SCAN_gap_with_the_coupling_eV": 1.72, "valence_top_at": "Γ", "conduction_bottom_at": "M", "valence_split_off_energy_eV": 0.22, "valence_spin_splitting_meV": 0, "valence_spin_splitting_coefficient_α_eV_Å": 0, "conduction_spin_splitting_meV": 0, "conduction_spin_splitting_coefficient_α_eV_Å": 0}, "structure": {"cell": {"a": 4.859, "c": 7.948}, "sites": [["Ba", "1a", 0, 0, 0], ["Ca", "2d", "1/3", "2/3", 0.3622], ["As", "2d", "1/3", "2/3", 0.7442]], "relaxed_in": "r²SCAN+rVV10", "starting_structure": "a calculated one, made by putting other elements into a structure from the Materials Project or the Crystallography Open Database and relaxing it with the learned potential PET-OMat"}, "ground_state": {"method": "r²SCAN+rVV10", "program": "dft", "energy_above_hull_meV_per_atom": 0, "magnetic_order": "none"}, "notes_on_the_results": {"notes": ["Without the coupling, the valence edge at Γ has three levels within 236 meV. With it, the second pair of levels there lies 198 meV lower than the first, and the third 373 meV lower. That fits one threefold level which the crystal field has split, with a split-off energy of 218 meV, though the levels' orbitals weren't examined.", "Without the coupling, the conduction edge isn't a threefold level that lies clear of the other bands, so it gets no split-off energy."]}, "run_times": {"this_property": ["r²SCAN single point, 2 runs (5 atoms): 4 s (75 k-points) and 12 s (288 k-points) on 4 vCPUs.", "r²SCAN single point with band energies, 2 runs (5 atoms, 75 k-points): 7 s (bands at 40 k-points) and 9 s (bands at 68 k-points) on 4 vCPUs (AMD EPYC).", "r²SCAN+SOC single point with band energies (5 atoms, 75 k-points, with a search for the band edges over many further k-points): 6 s on 16 vCPUs (AMD EPYC).", "Together these used 3.7 vCPU-minutes."]}}